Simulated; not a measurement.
{"formula": "Nb3MnB7", "space_group": "Cmcm", "property": "magnetic moments under pressure", "method": {"name": "r²SCAN, from cells of slightly less and more volume with the shape and atoms relaxed, at 0 K", "program": "dft", "known_error": "In our tests of r²SCAN on three strongly magnetic metals, the net moment's fall with pressure was within 12% of the measured one in two of them, but three times too small in YFe₂, and in 29 crystals whose d ln m/d ln V was 1 or more, another meta-GGA found no magnetic order in half, and typically differed by a factor of two in the rest."}, "notes": ["The remaining notes are on the crystal's structure and ground state.", "r²SCAN can give a metal moments that are too large, or that the real one lacks, and can choose the wrong order."], "structure": {"cell": {"a": 3.157, "b": 14.38, "c": 8.851}, "sites": [["Nb", "4c", 0, 0.2483, 0.25], ["Nb", "8f", 0, 0.1071, 0.5535], ["Mn", "4c", 0, 0.0477, 0.25], ["B", "4c", 0, 0.4337, 0.25], ["B", "8f", 0, 0.2724, 0.5332], ["B", "8f", 0, 0.3671, 0.651], ["B", "8f", 0, 0.4851, 0.5931]], "relaxed_in": "r²SCAN", "starting_structure": "a calculated one from the Alexandria database"}, "values": {"log_moment_slope_with_log_volume": 3.77, "hydrostatic_bulk_modulus_GPa": 277}, "ground_state": {"method": "r²SCAN", "program": "dft", "energy_above_hull_meV_per_atom": 28, "magnetic_order": "antiferromagnetic"}, "notes_on_the_results": {"notes": ["With 2% less and more volume (steps of 0.02 in ln V), and the shape and atoms relaxed, in the same magnetic order, the pressure changes by +5.79 and −5.29 GPa, which is a bulk modulus of 277 GPa. Each 1% of volume changes a by 0.34%, b by 0.34% and c by 0.32%.", "The integral of the spin density's size, which is 0.19 μB per atom, changes by −7.35% when squeezed and by +7.74% when stretched, so d ln m/d ln V is 3.77."]}, "run_times": {"this_property": ["r²SCAN relaxation in a fixed cell, 6 runs (44 atoms, 240 k-points, spin-polarised): from 49 s (2 steps) to 99 s (4 steps) on 16 vCPUs (AMD EPYC), summing to 7.5 min."]}}